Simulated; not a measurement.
{"formula": "BaMg2O3", "space_group": "Immm", "property": "refractive index and optical absorption", "method": {"name": "r²SCAN by independent particles, moved to HSE06's gap, without excitons, local fields, phonons or spin–orbit coupling", "program": "dft", "known_error": "In our tests on 54 crystals with direct gaps over 1.2 eV, it missed the refractive index measured below the gap by 3% on average, while Abbe numbers were about a quarter too high, and absorption near the edge was often only half the measured."}, "notes": ["The onsets rest on HSE06's gap, which is too narrow in such oxides, and leave out excitons, which lower a real edge and so take back some of that error: little of it in MgO, and more than all of it in cubic Li₂O.", "The remaining notes are on the crystal's structure and ground state.", "The gap in r²SCAN is typically 20 to 30% too narrow, by our tests."], "structure": {"cell": {"a": 3.593, "b": 4.175, "c": 10.58}, "sites": [["Ba", "2a", 0, 0, 0], ["Mg", "4i", 0, 0, 0.3088], ["O", "2c", 0.5, 0.5, 0], ["O", "4j", 0.5, 0, 0.2163]], "relaxed_in": "r²SCAN", "starting_structure": "a calculated one from the Open Quantum Materials Database"}, "values": {"refractive_index_at_long_wavelengths": 1.83, "electronic_permittivity": 3.35, "refractive_index_at_589_nm": 1.86, "refractive_index_at_589_nm_by_polarisation": {"along a": 1.87, "along b": 1.83, "along c": 1.87}, "birefringence_at_long_wavelengths": 0.034, "birefringence_at_589_nm": 0.037, "abbe_number": 43, "onset_of_direct_absorption_at_1_per_μm_eV": 5.21, "onset_above_band_gap_eV": 0.5, "onset_of_direct_absorption_at_10_per_μm_eV": 5.86, "direct_absorption_at_589_nm_per_μm": 0, "efficiency_of_an_ideal_solar_cell_0.5_μm_thick_by_direct_absorption_percent": 0.0}, "ground_state": {"method": "r²SCAN", "program": "dft", "energy_above_hull_meV_per_atom": 46, "magnetic_order": "none"}, "notes_on_the_results": {"notes": ["Every transition is moved up by 0.90 eV, which makes the least direct gap 4.93 eV, as in HSE06. The band gap in HSE06 is 4.71 eV, and without phonons nothing is absorbed between the two.", "The transition across r²SCAN's least direct gap, at Γ, is weak: its Kane energy 2|p|²/m is 0.52 eV, as a mean over polarisations (0.00 along a, 1.6 along b and 0.00 along c). The first transition at that point whose mean Kane energy is 1 eV or more lies 0.49 eV higher.", "Some polarisation reaches 1 per μm at 4.99 eV, and at 5.53 eV all of them do, a spread of 0.54 eV. By axis, it is first reached at 5.22 eV along a, 4.99 eV along b and 5.53 eV along c.", "Up to 12 eV, the mean ε₂, smoothed, has a peak of 4.8 at 9.2 eV."]}, "run_times": {"this_property": ["HSE06 single point with band energies (6 atoms, 72 k-points, bands at 3 k-points): 10 s on 16 vCPUs (Intel Xeon).", "r²SCAN single point with independent-particle optics, 2 runs (6 atoms, 200 k-points): 7 s (1 k-point for the optics, 16 empty bands) and 2.9 min (24 empty bands) on 4 vCPUs (Intel Xeon).", "Together these used 15 vCPU-minutes."]}}